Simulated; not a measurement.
{"formula": "Hf2CoNi", "space_group": "Fm-3m", "property": "orbital make-up of the electronic states", "method": {"name": "r²SCAN, with Löwdin's projections of the states", "program": "our DFT code", "known_error": "In our tests on 61 crystals, our DFT code and VASP agreed within 0.05 eV on a centre and 1 point on a share nine times in ten, but another choice of orbitals often changes a share by 10 to 60% of itself, and typically moves a centre by 0.1 eV, or by 0.3 for an early metal's d and 0.7 for a metal's p."}, "notes": ["Our DFT code projects the states on free atoms' orbitals, made orthogonal by Löwdin's method, and our own script averages over energy, so counts and shares are approximate.", "A shell's centre is the mean energy of the middle 80% of its filled states, over all its element's atoms, and its marks are the means around their 10% and 90% points. Its count includes its share of the bonds, so a formally empty shell has one too.", "Energies are from the Fermi level, and states are counted down to −12 eV, or −17 for Hf 5d. A shell may have gaps between its marks, so its centre is a mean and needn't be a level. Weight in a distant band can pull a mark far out, and the centre too.", "Densities of states are of both spins, and are converged to about 5%, except beside narrow peaks and in dips. Those at the Fermi level are averaged over about 0.1 eV, so beside a steep edge they take in its tail.", "The rest of the states lies in shells that aren't named, such as most elements' outer s, or in no orbital, as between the atoms. Most metals' empty p shells aren't projected on, so their neighbours' counts and shares take in part of that weight.", "These states are calculated without spin–orbit coupling, which would split Hf 5d.", "The remaining notes are on the crystal's structure and ground state.", "r²SCAN puts the magnetic metals Cr, Fe and Co too low in energy beside many of their compounds, so one that has been made can seem unstable, most of all where that element is among its competing phases.", "r²SCAN can give a metal moments that are too large, or that the real one lacks, and can choose the wrong order."], "structure": {"cell": {"a": 6.328}, "sites": [["Hf", "8c", 0.25, 0.25, 0.25], ["Co", "4a", 0, 0, 0], ["Ni", "4b", 0.5, 0.5, 0.5]], "relaxed_in": "r²SCAN", "starting_structure": "a calculated one from the Alexandria database"}, "values": {"filled_shells": {"Hf 5d": {"electrons_per_atom": 3.2, "centre_eV": -2.6, "lower_mark_eV": -4.5, "upper_mark_eV": -0.5}, "Co 3d": {"electrons_per_atom": 7.8, "centre_eV": -2.41, "lower_mark_eV": -3.8, "upper_mark_eV": -1.3}, "Ni 3d": {"electrons_per_atom": 8.8, "centre_eV": -2.35, "lower_mark_eV": -3.5, "upper_mark_eV": -1.1}}, "states_at_the_fermi_level_per_eV_per_atom": 0.7, "mean_states_per_eV_per_atom_in_ranges_from_the_fermi_level": {"−1.5 to 0 eV": 0.7, "−0.3 to 0 eV": 0.72, "0 to 0.3 eV": 0.61, "0 to 1.5 eV": 0.79}, "shares_at_the_fermi_level_percent": {"Hf 5d": 50, "Ni 3d": 22, "Co 3d": 11, "the rest": 16}, "states_at_the_fermi_level_per_eV_per_atom_of_its_element": {"Hf 5d": 0.7, "Co 3d": 0.3, "Ni 3d": 0.63}}, "ground_state": {"method": "r²SCAN", "program": "our DFT code", "energy_above_hull_meV_per_atom": 83, "magnetic_order": "ferrimagnetic"}, "notes_on_the_results": {"notes": ["Within 1.5 eV of the Fermi level the density of states, per eV and atom and averaged over about 0.1 eV, is highest (1.45) at the lower end of that range. Within 1.5 eV of the Fermi level it is lowest (0.41) at −0.85 eV.", "The remaining notes are on the crystal's structure and ground state.", "Another structure of this formula, one built by analogy with a form of Zr₂CoNi, in space group Amm2, lies 18 meV per atom below the crystal."]}, "run_times": {"this_property": ["Our DFT code, r²SCAN single point with density of states (4 atoms, 10×10×10 k-mesh, 18×18×18 k-mesh for the density of states, spin-polarised): 60 s on 4 vCPUs (Intel Xeon)."]}}